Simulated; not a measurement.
{"formula": "Fe5Al2Si", "space_group": "I4/mmm", "property": "surface energy and work function", "of": {"face": "(1 0 0)", "termination": "Fe5Al2Si, with Fe5Al2Si at 2.10 Å beneath it as cut"}, "method": {"name": "r²SCAN on a slab", "program": "dft", "known_error": "In our r²SCAN tests on four faces of Fe and Ni, work functions were 0.25 to 1.0 eV too low, and Fe's mean surface energy matched measurement; other magnets' are untested."}, "notes": ["The slab was started in the crystal's magnetic order, and no other was tried at the face.", "The surface stress is rough: in our test on one face of a metal, it went from 0.8 to 1.9 N/m with the mesh and the thickness.", "The moments are sizes, for each element's outermost atoms, however deep those lie. Each is within a sphere whose radius is about 0.4 of its atom's shortest bond, so a change in that bond at the face changes the value by that alone.", "The cut breaks 17.7 Fe–Al (2.54 to 2.57 Å), 8.9 Fe–Fe (2.44 Å) and 8.9 Fe–Si (2.44 Å) bonds per nm², besides 8.9 Al–Al (2.97 Å) contacts, for the two new faces together.", "The slab is bare and stoichiometric. A learned potential (PET-OMat) chose its cut and starting positions, from which r²SCAN relaxed it. A reconstruction may have been missed, and no other thickness was tried.", "The remaining notes are on the crystal's structure and ground state.", "r²SCAN puts the magnetic metals Cr, Fe and Co too low in energy beside many of their compounds, so one that has been made can seem unstable, most of all where that element is among its competing phases.", "r²SCAN can give a metal moments that are too large, or that the real one lacks, and can choose the wrong order."], "caution": "The crystal's structure or ground state is in some doubt; see the notes after the results.", "structure": {"cell": {"a": 4.201, "c": 10.755}, "sites": [["Fe", "2a", 0, 0, 0], ["Fe", "8g", 0, 0.5, 0.1146], ["Al", "4e", 0, 0, 0.2475], ["Si", "2b", 0, 0, 0.5]], "relaxed_in": "r²SCAN", "starting_structure": "a calculated one from the Alexandria database", "slab": {"atoms": 48, "thickness_A": 12.6, "surface_cell": {"a": 4.2, "b": 10.76, "gamma": 90.0}}}, "values": {"surface_energy_J_per_m2": 1.87, "work_function_eV": 4.66, "tensile_surface_stress_averaged_over_directions_N_per_m": 1.7, "outer_atoms_move_out_from_slab_middle_A": {"Fe": {"least": -0.2, "greatest": 0.21}, "Si": -0.1, "Al": 0.02}, "moment_within_spheres_of_topmost_atoms_μB": {"Fe": 2.68}, "their_moment_within_spheres_in_the_crystal_μB": {"Fe": {"least": 2.12, "greatest": 2.72}}}, "ground_state": {"method": "r²SCAN", "program": "dft", "energy_above_hull_meV_per_atom": 85, "magnetic_order": "antiferromagnetic", "kind_of_order_is_decided_in_this_method": false}, "notes_on_the_results": {"notes": ["The remaining notes are on the crystal's structure and ground state.", "Another structure of this formula, one from Alexandria in space group I4/mmm too, with much the same sites but 3% larger in volume, lies 27 meV per atom below the crystal.", "The magnetic order is undecided, since the lowest states are too close to rank with confidence.", "Against the structure on which the magnetic orders were first compared, the lowest one's relaxation shifts atoms by up to 0.05 Å."]}, "run_times": {"this_property": ["The learned potential PET-OMat, first guess at the structure, which DFT may not use (16 atoms): 9 s on 4 vCPUs (AMD EPYC).", "The learned potential PET-OMat, screening and relaxations of candidate slabs, 4 runs: from 54 s (at most 96 atoms, 1 face) to 2.7 min (at most 96 atoms, 10 faces) on 16 vCPUs (AMD EPYC), summing to 7.3 min.", "r²SCAN relaxation in a fixed cell, 5 runs (spin-polarised, cell with vacuum): from 21 s (16 atoms, 81 k-points, 4 steps) to 15 min (96 atoms, 20 k-points, 12 steps) on 16 vCPUs (AMD EPYC), summing to 33 min.", "r²SCAN single point, 9 runs (spin-polarised): from 21 s (16 atoms, 1,183 k-points) to 9.4 min (96 atoms, 35 k-points, cell with vacuum) on 16 vCPUs (AMD EPYC), summing to 21 min.", "Together these used 17 vCPU-hours.", "These runs were for 5 cuts of its faces together."]}}